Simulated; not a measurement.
{"formula": "C6H8N2O2", "space_group": "P-1", "property": "electric field gradients and quadrupole couplings", "method": {"name": "r²SCAN+rVV10", "program": "dft", "known_error": "In our tests on 74 crystals, 83 quadrupole couplings of various elements lay typically 10% from the measured ones, and within 25% four times in five, though small ones can be far off."}, "notes": ["The gradients are for atoms at rest. Vzz is the tensor's principal value of largest size. A coupling is the size of eQVzz/h, for the isotope's tabulated quadrupole moment Q (Stone, IAEA, INDC(NDS)-0833, 2021). A site's number counts its element's sites in the structure's order.", "Our tests had no ²H, and no ¹⁴N in a molecule. Where water or a CH₃, NH₃ or NH₄ group turns, a measured coupling is an average, and can be far smaller.", "The remaining notes are on the crystal's structure and ground state.", "In a crystal of molecules, the gap in r²SCAN+rVV10 was typically 35 to 45% narrower than by G₀W₀ in our tests."], "caution": "Some of these results are doubtful; see the notes after them.", "values": {"sites": {"C1": {"Vzz_1e21_V_per_m2": -3.14, "asymmetry": 0.96}, "C2": {"Vzz_1e21_V_per_m2": 0.86, "asymmetry": 0.39}, "C3": {"Vzz_1e21_V_per_m2": 1.35, "asymmetry": 0.6}, "C4": {"Vzz_1e21_V_per_m2": 2.25, "asymmetry": 0.33}, "C5": {"Vzz_1e21_V_per_m2": 0.74, "asymmetry": 0.35}, "C6": {"Vzz_1e21_V_per_m2": -3.6, "asymmetry": 0.5}, "H1": {"Vzz_1e21_V_per_m2": 2.63, "asymmetry": 0.2, "isotope": "2H", "quadrupole_coupling_size_MHz": 0.182, "highest_NQR_line_MHz": 0.146}, "H2": {"Vzz_1e21_V_per_m2": 2.75, "asymmetry": 0.03, "isotope": "2H", "quadrupole_coupling_size_MHz": 0.19, "highest_NQR_line_MHz": 0.144}, "H3": {"Vzz_1e21_V_per_m2": 2.69, "asymmetry": 0.02, "isotope": "2H", "quadrupole_coupling_size_MHz": 0.186, "highest_NQR_line_MHz": 0.14}, "H4": {"Vzz_1e21_V_per_m2": 2.81, "asymmetry": 0.03, "isotope": "2H", "quadrupole_coupling_size_MHz": 0.194, "highest_NQR_line_MHz": 0.147}, "H5": {"Vzz_1e21_V_per_m2": 2.69, "asymmetry": 0.02, "isotope": "2H", "quadrupole_coupling_size_MHz": 0.186, "highest_NQR_line_MHz": 0.141}, "H6": {"Vzz_1e21_V_per_m2": 2.7, "asymmetry": 0.08, "isotope": "2H", "quadrupole_coupling_size_MHz": 0.187, "highest_NQR_line_MHz": 0.144}, "H7": {"Vzz_1e21_V_per_m2": 2.83, "asymmetry": 0.19, "isotope": "2H", "quadrupole_coupling_size_MHz": 0.195, "highest_NQR_line_MHz": 0.156}, "H8": {"Vzz_1e21_V_per_m2": 2.81, "asymmetry": 0.03, "isotope": "2H", "quadrupole_coupling_size_MHz": 0.194, "highest_NQR_line_MHz": 0.147}, "O1": {"Vzz_1e21_V_per_m2": -14.8, "asymmetry": 0.24, "isotope": "17O", "quadrupole_coupling_size_MHz": 9.15, "highest_NQR_line_MHz": 2.71}, "O2": {"Vzz_1e21_V_per_m2": 11.9, "asymmetry": 0.98, "isotope": "17O", "quadrupole_coupling_size_MHz": 7.37, "highest_NQR_line_MHz": 1.96}, "N1": {"Vzz_1e21_V_per_m2": -5.52, "asymmetry": 0.54, "Vzz_axis": "at 89° to the line to its nearest atom, an H", "isotope": "14N", "quadrupole_coupling_size_MHz": 2.73, "highest_NQR_line_MHz": 2.41}, "N2": {"Vzz_1e21_V_per_m2": -5.85, "asymmetry": 0.5, "Vzz_axis": "at 90° to the line to its nearest atom, an H", "isotope": "14N", "quadrupole_coupling_size_MHz": 2.89, "highest_NQR_line_MHz": 2.53}}}, "structure": {"cell": {"a": 3.788, "b": 5.698, "c": 14.15, "alpha": 100.56, "beta": 96.58, "gamma": 90.84}, "sites": [["C", "2i", 0.0206, 0.2163, 0.224], ["C", "2i", 0.1367, 0.5085, 0.3819], ["C", "2i", 0.1744, 0.4439, 0.2763], ["C", "2i", 0.2366, 0.3065, 0.0771], ["C", "2i", 0.255, 0.7636, 0.4284], ["C", "2i", 0.3415, 0.5853, 0.2268], ["H", "2i", 0.048, 0.9934, 0.9144], ["H", "2i", 0.1416, 0.5254, 0.6093], ["H", "2i", 0.1125, 0.892, 0.391], ["H", "2i", 0.2057, 0.8011, 0.504], ["H", "2i", 0.2837, 0.3807, 0.4194], ["H", "2i", 0.4625, 0.7591, 0.2591], ["H", "2i", 0.5027, 0.6241, 0.0931], ["H", "2i", 0.4615, 0.2035, 0.5733], ["O", "2i", 0.1475, 0.9271, 0.7416], ["O", "2i", 0.2645, 0.2469, 0.9891], ["N", "2i", 0.0672, 0.164, 0.126], ["N", "2i", 0.3729, 0.5175, 0.1302]], "relaxed_in": "r²SCAN+rVV10", "starting_structure": "a measured one from the Crystallography Open Database"}, "ground_state": {"method": "r²SCAN+rVV10", "program": "dft", "energy_above_hull_meV_per_atom": 115, "magnetic_order": "none"}, "notes_on_the_results": {"notes": ["By Löwdin's projections, N1's p orbital along the axis of Vzz holds 1.55 electrons, and the two across it 1.26 each on average; N2's p orbital along the axis of Vzz holds 1.54 electrons, and the two across it 1.25 each on average. These counts move charge from anions to cations, so they compare only between sites with like neighbours, and to about 0.03 electron. In our tests such counts followed large changes of a gradient, but not always those of about 10%.", "Where the asymmetry is near 1, Vzz's sign and axis say little.", "The remaining notes are on the crystal's structure and ground state.", "Its volume ends 6% smaller than in the measured structure from which it began. The calculation leaves out thermal and zero-point expansion."]}, "run_times": {"this_property": ["r²SCAN+rVV10 single point with electric field gradients (36 atoms, 140 k-points): 16 s on 16 vCPUs (Intel Xeon).", "r²SCAN+rVV10 single point (36 atoms, 140 k-points): 12 s on 16 vCPUs (AMD EPYC).", "Together these used 7.5 vCPU-minutes."]}}